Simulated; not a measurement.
{"formula": "Y3ScSb2", "space_group": "Immm", "property": "orbital make-up of the electronic states", "method": {"name": "r²SCAN+rVV10, with Löwdin's projections of the states", "program": "our DFT code", "known_error": "In our tests on 61 crystals, our DFT code and VASP agreed within 0.05 eV on a centre and 1 point on a share nine times in ten, but another choice of orbitals often changes a share by 10 to 60% of itself, and typically moves a centre by 0.1 eV, or by 0.3 for an early metal's d and 0.7 for a metal's p."}, "notes": ["Our DFT code projects the states on free atoms' orbitals, made orthogonal by Löwdin's method, and our own script averages over energy, so counts and shares are approximate.", "A shell's centre is the mean energy of the middle 80% of its filled states, over all its element's atoms, and its marks are the means around their 10% and 90% points. Its count includes its share of the bonds, so a formally empty shell has one too.", "Energies are from the Fermi level, and states are counted down to −17 eV. A shell may have gaps between its marks, so its centre is a mean and needn't be a level. Weight in a distant band can pull a mark far out, and the centre too.", "Densities of states are of both spins, and are converged to about 5%, except beside narrow peaks and in dips. Those at the Fermi level are averaged over about 0.1 eV, so beside a steep edge they take in its tail.", "The rest of the states lies in shells that aren't named, such as most elements' outer s, or in no orbital, as between the atoms. Most metals' empty p shells aren't projected on, so their neighbours' counts and shares take in part of that weight.", "The d shells of Y and Sc are wide enough to take in part of the neighbours' states, so their weight in the filled states and at the Fermi level can be too high.", "These states are calculated without spin–orbit coupling, which would split Sb 5p.", "The remaining notes are on the crystal's structure and ground state.", "r²SCAN+rVV10 can give a metal moments that are too large, or that the real one lacks, and can choose the wrong order."], "structure": {"cell": {"a": 4.342, "b": 4.444, "c": 16.683}, "sites": [["Y", "2a", 0, 0, 0], ["Y", "4j", 0.5, 0, 0.178], ["Sc", "2c", 0.5, 0.5, 0], ["Sb", "4j", 0.5, 0, 0.3655]], "relaxed_in": "r²SCAN+rVV10", "starting_structure": "a calculated one from the Alexandria database"}, "values": {"filled_shells": {"Y 4d": {"electrons_per_atom": 2.2, "centre_eV": -1.88, "lower_mark_eV": null, "upper_mark_eV": -0.2}, "Sc 3d": {"electrons_per_atom": 1.9, "centre_eV": -1.26, "lower_mark_eV": -4.1, "upper_mark_eV": -0.2}, "Sb 5s": {"electrons_per_atom": 1.5, "centre_eV": -9.98, "lower_mark_eV": -10.4, "upper_mark_eV": -9.1}, "Sb 5p": {"electrons_per_atom": 3.8, "centre_eV": -3.25, "lower_mark_eV": -4.5, "upper_mark_eV": -2.2}}, "states_at_the_fermi_level_per_eV_per_atom": 0.89, "mean_states_per_eV_per_atom_in_ranges_from_the_fermi_level": {"−1.5 to 0 eV": 0.62, "−0.3 to 0 eV": 0.78, "0 to 0.3 eV": 0.87, "0 to 1.5 eV": 0.74}, "shares_at_the_fermi_level_percent": {"Y 4d": 66, "Sc 3d": 20, "Sb 5p": 3, "the rest": 11}, "states_at_the_fermi_level_per_eV_per_atom_of_its_element": {"Y 4d": 1.18, "Sc 3d": 1.09, "Sb 5s": 0.009, "Sb 5p": 0.071}}, "ground_state": {"method": "r²SCAN+rVV10", "program": "our DFT code", "energy_above_hull_meV_per_atom": 32, "magnetic_order": "ferromagnetic"}, "notes_on_the_results": {"notes": ["Part of Y 4d lies far down, among the s bands, which pull its lower mark down to −6.1 eV, so that isn't given as a value.", "Within 1.5 eV of the Fermi level the density of states, per eV and atom and averaged over about 0.1 eV, is highest (0.99) at −0.60 eV. Within 1.5 eV of the Fermi level it is lowest (0.28) at −1.00 eV."]}, "run_times": {"this_property": ["Our DFT code, r²SCAN+rVV10 single point with density of states (6 atoms, 9×9×9 k-mesh, 16×16×16 k-mesh for the density of states, spin-polarised): 46 s on 16 vCPUs (AMD EPYC)."]}}